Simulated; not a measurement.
{"formula": "Ti2CAs", "space_group": "R3m", "property": "orbital make-up of the electronic states", "method": {"name": "r²SCAN, with Löwdin's projections of the states", "program": "our DFT code", "known_error": "In our tests on 61 crystals, our DFT code and VASP agreed within 0.05 eV on a centre and 1 point on a share nine times in ten, but another choice of orbitals often changes a share by 10 to 60% of itself, and typically moves a centre by 0.1 eV, or by 0.3 for an early metal's d and 0.7 for a metal's p."}, "notes": ["Our DFT code projects the states on free atoms' orbitals, made orthogonal by Löwdin's method, and our own script averages over energy, so counts and shares are approximate.", "A shell's centre is the mean energy of the middle 80% of its filled states, over all its element's atoms, and its marks are the means around their 10% and 90% points. Its count includes its share of the bonds, so a formally empty shell has one too.", "Energies are from the Fermi level, and states are counted down to −17 eV. A shell may have gaps between its marks, so its centre is a mean and needn't be a level. Weight in a distant band can pull a mark far out, and the centre too.", "Densities of states are of both spins, and are converged to about 5%, except beside narrow peaks and in dips. Those at the Fermi level are averaged over about 0.1 eV, so beside a steep edge they take in its tail.", "The rest of the states lies in shells that aren't named, such as most elements' outer s, or in no orbital, as between the atoms. Most metals' empty p shells aren't projected on, so their neighbours' counts and shares take in part of that weight."], "values": {"filled_shells": {"Ti 3d": {"electrons_per_atom": 2.9, "centre_eV": -2.55, "lower_mark_eV": null, "upper_mark_eV": -0.3}, "C 2p": {"electrons_per_atom": 3.4, "centre_eV": -3.43, "lower_mark_eV": -5.0, "upper_mark_eV": -2.3}, "As 4s": {"electrons_per_atom": 1.6, "centre_eV": -11.31, "lower_mark_eV": -13.0, "upper_mark_eV": -7.8}, "As 4p": {"electrons_per_atom": 3.7, "centre_eV": -3.49, "lower_mark_eV": -6.1, "upper_mark_eV": -0.9}}, "states_at_the_fermi_level_per_eV_per_atom": 0.65, "mean_states_per_eV_per_atom_in_ranges_from_the_fermi_level": {"−1.5 to 0 eV": 0.43, "−0.3 to 0 eV": 0.66, "0 to 0.3 eV": 0.57, "0 to 1.5 eV": 0.45}, "shares_at_the_fermi_level_percent": {"Ti 3d": 71, "As 4p": 20, "C 2p": 4, "As 4s": 1, "the rest": 4}, "states_at_the_fermi_level_per_eV_per_atom_of_its_element": {"Ti 3d": 0.91, "C 2p": 0.11, "As 4s": 0.013, "As 4p": 0.53}}, "structure": {"cell": {"a": 3.162, "c": 18.383}, "sites": [["Ti", "3a", 0, 0, 0], ["Ti", "3a", 0, 0, 0.2089], ["C", "3a", 0, 0, 0.6025], ["As", "3a", 0, 0, 0.7723]], "relaxed_in": "r²SCAN", "starting_structure": "a calculated one from the Alexandria database"}, "ground_state": {"method": "r²SCAN", "program": "our DFT code", "energy_above_hull_meV_per_atom": 78, "magnetic_order": "none"}, "notes_on_the_results": {"notes": ["Part of Ti 3d lies far down, among the s bands, which pull its lower mark down to −7.2 eV, so that isn't given as a value.", "Within 1.5 eV of the Fermi level the density of states, per eV and atom and averaged over about 0.1 eV, is highest (0.80) at +1.40 eV. Within 1.5 eV of the Fermi level it is lowest (0.13) at +0.60 eV.", "The remaining notes are on the crystal's structure and ground state.", "Another structure of this formula, one from Alexandria in space group P6_3/mmc, lies 64 meV per atom below the crystal."]}, "run_times": {"this_property": ["Our DFT code, r²SCAN single point with density of states (4 atoms, 13×13×13 k-mesh, 24×24×24 k-mesh for the density of states): 11 s on 16 vCPUs (AMD EPYC)."]}}